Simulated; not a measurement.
{"reaction": "Ga(iPrCp) → Ga + iPrCp", "what": "Loss of iPrCp from (isopropylcyclopentadienyl)gallium as a radical, in the gas", "ligands": {"iPrCp": "isopropylcyclopentadienyl"}, "about": "Each species is calculated as one uncharged molecule in vacuum, in its lowest form found, whatever its form in a real solid, liquid or vapour. Molecules are chosen to fill series, and some have never been made.", "series": ["Loss of iPrCp from M(iPrCp) as a radical, in the gas", "Loss of X from GaX as a radical, in the gas"], "method": {"program": "The DFT code, in Gaussian basis sets, with all electrons and scalar relativity (X2C).", "structures": "Shapes, conformers and spins were searched with the learned potential OrbMol-v2. The lowest few of each spin were then relaxed in PBE0-D3(BJ), which also gave the harmonic vibrations. That used x2c-TZVPPall on C and H, and the energies' basis on other atoms.", "energies": "Single points on those structures, each with a search for lower electronic states, in x2c-TZVPPall (quadruple zeta from K on) with added diffuse functions, and with no counterpoise correction. Open shells are unrestricted, and so is a singlet where that lowers it. Each species has the spin that is lowest in ωB97M-V, which is the main method. ωB97M(2) is a double hybrid.", "CCSD(T)": "On restricted Hartree–Fock orbitals, in x2c-TZVPPall, plus MP2's change on going to x2c-QZVPPall with added diffuse functions. Hf to Hg instead have cc-pwCVTZ-PP and cc-pwCVQZ-PP, with core potentials. The valence is correlated, with any shells just under it, and the rest is frozen. It isn't extrapolated to a complete basis.", "thermal_terms": "An ideal gas at 1 bar, of rigid rotors with PBE0-D3(BJ)'s unscaled harmonic vibrations. The entropy of modes under about 100 cm⁻¹ is damped by Grimme's formula. Only one conformer counts, so entropies and free energies of floppy molecules are rough. All the methods share these terms, and the spin–orbit shift.", "charges_and_bond_orders": "Intrinsic charges and spin populations come from the DFT code's own form of intrinsic atomic orbitals, and bond orders are Wiberg–Mayer indices in similar orbitals.", "spin_orbit_coupling": "Only degenerate radicals' first-order lowering is counted, from their PBE0 orbitals, or for a free atom from the DFT code's built-in PBE atom."}, "check_against_measurements": "This reaction counts as unchecked, as the check had too few cases like it. On 36 measured main-group bond enthalpies (nearly all to H, halogens or alkyls, and none of them to Ga or In), ωB97M-V is off by a mean of 10 kJ/mol (3.1%), and passes the marks that were set beforehand.", "check_of_the_search": "Of 139 random reactions that were searched again, with 2.5 times the effort and other random starts, 0 of 263 species and 2 of 32 saddles came out over 4 kJ/mol lower. The largest fall in a barrier was 41 kJ/mol (13%). The reaction enthalpies moved by a mean of 0.1 kJ/mol (0.04%). That leaves out 1 whose repeat hadn't ended.", "products_less_reactants": {"enthalpy_at_298_K_kJ_per_mol": {"ωB97M-V": 340.8, "PBE0-D3(BJ)": 338.0, "r²SCAN-D4": 336.2, "ωB97M(2)": 356.4, "CCSD(T)": 348.8}, "agreement": "The 5 values agree on its sign. They span 20 kJ/mol, or 6% of ωB97M-V's.", "its_parts_kJ_per_mol": {"ωB97M-V electronic energy": 354.3, "spin–orbit shift": -7.1, "PBE0-D3(BJ) zero-point energy": -9.3, "heating to 298 K": 3.0}, "PBE0-D3(BJ)_entropy_at_298_K_J_per_mol_K": 139, "ωB97M-V_Gibbs_energy_at_1_bar_kJ_per_mol": {"298 K": 299, "500 K": 271, "700 K": 241}, "D3(BJ)_dispersion's_part_of_PBE0's_value_kJ_per_mol": 6.6}, "the_broken_bond_in_PBE0-D3(BJ)": {"ligand": "iPrCp", "binds": "by 5 of its 5 possible donor atoms", "distances_Å": {"Ga–C": [2.402, 2.405, 2.409, 2.411, 2.428]}, "sum_of_those_bonds'_orders": 1.29, "ligand's_intrinsic_charge_e": -0.25, "ligand's_Bader_charge_e": -0.49, "electronic_energy_to_part_the_unrelaxed_fragments_kJ_per_mol": 370, "their_relaxation_afterwards_kJ_per_mol": {"the rest": 0, "the ligand": -19}}, "ceilings_on_the_rate": {"method": "A rough ceiling, as no path was searched: the equilibrium constant, times the rate at which the two products would rejoin if every collision of hard spheres 5 Å across did so, and at most kT/h. A barrier to rejoining, a change of spin or the need to line up makes the real rate lower, perhaps by powers of ten. It's the forward rate alone, in the high-pressure limit, so a small molecule at a reactor's pressure can be far slower, and a surface far faster. The rates aren't checked against measurements, and an error of 10 kJ/mol changes one 8-fold at 300 °C. The methods share their entropies, whose error can be tenfold too, and isn't in the spread.", "200 °C": {"log10_of_the_rate_per_s": {"ωB97M-V": -20.5, "PBE0-D3(BJ)": -20.2, "r²SCAN-D4": -20.0, "ωB97M(2)": -22.2, "CCSD(T)": -21.4}, "spread_across_methods_in_powers_of_ten": 2.2, "in_ωB97M-V": {"set_by": "the products' parting", "ΔH_kJ_per_mol": 342, "log10_of_the_prefactor_of_exp(−ΔH/RT)_per_s": 17.3}}, "300 °C": {"log10_of_the_rate_per_s": {"ωB97M-V": -13.9, "PBE0-D3(BJ)": -13.7, "r²SCAN-D4": -13.5, "ωB97M(2)": -15.4, "CCSD(T)": -14.7}, "spread_across_methods_in_powers_of_ten": 1.8, "in_ωB97M-V": {"set_by": "the products' parting", "ΔH_kJ_per_mol": 343, "log10_of_the_prefactor_of_exp(−ΔH/RT)_per_s": 17.3}}, "400 °C": {"log10_of_the_rate_per_s": {"ωB97M-V": -9.3, "PBE0-D3(BJ)": -9.1, "r²SCAN-D4": -9.0, "ωB97M(2)": -10.5, "CCSD(T)": -9.9}, "spread_across_methods_in_powers_of_ten": 1.6, "in_ωB97M-V": {"set_by": "the products' parting", "ΔH_kJ_per_mol": 344, "log10_of_the_prefactor_of_exp(−ΔH/RT)_per_s": 17.3}}}, "species": [{"species": "Ga(iPrCp)", "name": "(isopropylcyclopentadienyl)gallium", "formula": "C8H11Ga", "spin": "singlet", "spins_tried": ["singlet", "triplet"], "starts_relaxed": {"by the learned potential": 38, "by DFT, until clearly higher": 3}, "in_PBE0-D3(BJ)": {"bonds_to_the_centre": [{"ligand": "iPrCp", "count": 1, "binds": "by 5 of its 5 possible donor atoms", "distances_Å": {"Ga–C": [2.402, 2.405, 2.409, 2.411, 2.428]}, "sum_of_those_bonds'_orders": 1.29, "ligand's_intrinsic_charge_e": -0.25}], "centre's_charge_e": {"intrinsic": 0.25, "Bader": 0.49}, "dipole_moment_D": 0.38, "highest_filled_level_eV": -6.61, "orbital_gap_eV": 6.32, "zero_point_energy_kJ_per_mol": 440.4, "entropy_at_298_K_J_per_mol_K": 407, "strongest_harmonic_infrared_bands_[cm⁻¹,km/mol]": [[805, 115], [860, 33], [3040, 38], [3119, 51], [3125, 59]], "atoms_Å": "Ga 0.000 0.000 0.000; C 0.890 2.202 0.399; C 0.657 1.632 1.674; C 1.667 1.377 2.754; C 1.878 2.641 3.587; C 2.994 0.863 2.213; C -0.740 1.436 1.790; C -1.362 1.888 0.604; C -0.352 2.363 -0.257; H 1.853 2.475 -0.006; H 1.249 0.609 3.414; H 2.299 3.438 2.970; H 2.566 2.452 4.414; H 0.935 3.003 4.000; H 2.863 -0.056 1.640; H 3.463 1.602 1.558; H 3.690 0.661 3.029; H -1.241 1.012 2.648; H -2.420 1.863 0.392; H -0.497 2.768 -1.247"}}, {"species": "Ga", "name": "gallium atom", "formula": "Ga", "spin": "doublet", "⟨S²⟩_in_ωB97M-V": 0.753, "spins_tried": ["doublet", "quartet"], "in_PBE0-D3(BJ)": {"centre's_intrinsic_spin_population": 1.0, "dipole_moment_D": 0.0, "highest_filled_level_eV": -3.76, "orbital_gap_eV": 1.87, "zero_point_energy_kJ_per_mol": 0.0, "entropy_at_298_K_J_per_mol_K": 169, "atoms_Å": "Ga 0.000 0.000 0.000"}}, {"species": "iPrCp", "name": "isopropylcyclopentadienyl radical", "formula": "C8H11", "smiles": "CC(C)C1=CC=C[CH]1", "spin": "doublet", "⟨S²⟩_in_ωB97M-V": 0.766}], "run_times": ["search over shapes, conformers and spins, with the learned potential OrbMol-v2, 2 runs (19 to 20 atoms): 40 to 46 s each on 4 vCPUs (AMD EPYC, Intel Xeon).", "PBE0-D3(BJ) relaxations and vibrations, in the DFT code, 2 runs (19 to 20 atoms): 66 to 400 s each on 8 vCPUs (AMD EPYC).", "single points in four functionals, with PBE0's charges and bond orders, in the DFT code, 2 runs (19 to 20 atoms): 61 to 164 s each on 8 vCPUs (AMD EPYC).", "PBE0-D3(BJ) relaxations and vibrations, in the DFT code (1 atoms): 8 s on 4 vCPUs (AMD EPYC).", "single points in four functionals, with PBE0's charges and bond orders, in the DFT code (1 atoms): 12 s on 4 vCPUs (AMD EPYC).", "CCSD(T) in a triple-zeta basis, and MP2 in a quadruple-zeta one, in the DFT code, 2 runs (19 to 20 atoms): 433 to 523 s each on 32 vCPUs (AMD EPYC).", "CCSD(T) in a triple-zeta basis, and MP2 in a quadruple-zeta one, in the DFT code (1 atoms): 7 s on 4 vCPUs (AMD EPYC).", "CCSD(T) in a triple-zeta basis, and MP2 in a quadruple-zeta one, in the DFT code, in which at least one calculation stopped for want of memory (19 atoms): 153 s on 16 vCPUs (AMD EPYC).", "PBE0-D3(BJ) single points of the two unrelaxed fragments, in the DFT code (19 atoms): 21 s on 4 vCPUs (AMD EPYC)."]}